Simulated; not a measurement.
{"formula": "MnS", "space_group": "Amm2", "property": "relaxed structure and formation energy", "method": {"name": "r²SCAN", "program": "dft", "known_error": "On compounds other than oxides and halides in our tests, it missed measured formation enthalpies by 0.06 eV per atom and volumes by 1.6% on average. Its competing phases and elements may have used any of our builds. Put on one zero, their energies agreed within 0.13 meV per atom in nine of ten, but about one magnetic run in fifty ended in another state."}, "notes": ["The hull is built from a list of measured and predicted phases of these elements, in the same method. Most of those were relaxed by a learned potential and then loosely by DFT, which in a few left the potential's cell as it was.", "In our tests the cohesive energies of 22 transition metals missed by 0.4 eV per atom on average, and a compound carries its elements' errors in proportion.", "A label such as Mn1 counts that element's sites, in the structure's order.", "The formation energy is relative to antiferromagnetic δ-Mn (lower in r²SCAN than its usual form) and orthorhombic S₈.", "The competing phase MnS in space group F-43m has its ions in tetrahedra, and isn't the usual form, which is rock salt.", "Its gap is called direct or indirect in the zone of the magnetic cell, which is twice as large as the crystal's primitive cell and folds its bands.", "r²SCAN can choose the wrong magnetic order, or give one to a crystal that really has none."], "caution": "Some of these results are doubtful; see the notes after them.", "values": {"formation_energy_eV_per_atom": -0.98, "energy_above_hull_meV_per_atom": 140, "cohesive_energy_eV_per_atom": 4.07, "band_gap_eV": 1.36, "gap_is_direct": true, "least_direct_gap_eV": 1.36, "density_g_per_cm3": 3.41, "volume_Å3_per_atom": 21.16, "magnetic_order": "antiferromagnetic", "kind_of_order_is_decided_in_this_method": true, "net_moment_μB_per_formula_unit": 0.0, "dimensions_of_bonding": 3, "is_polar": true, "nearest_neighbours_Å": {"Mn–S": 2.35}, "neighbours": {"Mn1": "4 S (2 at 2.35 and 2 at 2.38 Å) and 4 Mn at 3.01 Å [MnS₄ tetrahedron, angles 98 to 128°]", "Mn2": "5 S (1 at 2.45, 2 at 2.53 and 2 at 2.55 Å) and 2 Mn at 3.01 Å [MnS₅ square pyramid]", "S1": "4 Mn (2 at 2.38 and 2 at 2.45 Å)", "S2": "5 Mn (1 at 2.35, 2 at 2.53 and 2 at 2.55 Å)"}, "lowest_mixture_of_other_formulas": [{"formula": "Mn17S18", "space_group": "R-3m", "share_of_atoms": 0.972, "formation_energy_eV_per_atom": -1.05, "structure_is_by_analogy": true}, {"formula": "Mn", "share_of_atoms": 0.028}], "energy_above_that_mixture_meV_per_atom": 41}, "measured": ["Measured on MnS (Fm-3m): cohesive energy 4.03 eV per atom.", "Measured on MnS (phase not stated): cohesive energy 185 kcal/mol (four-coordinate structure).", "Measured on MnS (Fm-3m): cohesive energy 773.7 kJ/mol, or 4.009 eV per atom (298.15 K, atomisation enthalpy at 298 K).", "Measured on MnS (α, cubic, Fm-3m): density 4 g/cm³ (298 K).", "Measured on MnS (Fm-3m): density 4 g/cm³ (green form).", "Measured on MnS (alabandite, Fm-3m): formation enthalpy -49 kcal/mol (298 K).", "Measured on MnS (α, Fm-3m): formation enthalpy -49.5 kcal/mol (298 K).", "Measured on MnS (α, Fm-3m): formation enthalpy -51.2 kcal/mol (298 K).", "Measured on MnS (F-43m): volume 21.95 Å³/atom (diffraction)."], "structure": {"cell": {"a": 3.599, "b": 11.066, "c": 6.375}, "sites": [["Mn", "2a", 0, 0, 0], ["Mn", "4e", 0.5, 0.2079, 0.1141], ["S", "2b", 0.5, 0, 0.2449], ["S", "4d", 0, 0.191, 0.8377]], "relaxed_in": "r²SCAN", "before_relaxation": {"source": "a calculated one from the Alexandria database", "space_group": "Amm2", "cell": {"a": 3.525, "b": 10.556, "c": 6.195}, "sites": [["Mn", "2a", 0, 0, 0], ["Mn", "4e", 0.5, 0.2063, 0.0877], ["S", "2b", 0.5, 0, 0.2463], ["S", "4d", 0, 0.1821, 0.806]]}}, "notes_on_the_results": {"notes": ["DFT reaches this structure both by itself and after a learned potential has taken the relaxation's first steps. No distortion of lower symmetry was looked for, except any that an order of spins or orbitals brings, so the crystal may be unstable against one.", "Through its 4 S, Mn1 shares edges with 4 Mn, and corners with 6 Mn (Mn–S–Mn 98 to 130°). Through its 5 S, Mn2 shares edges with 6 Mn, and corners with 7 Mn (Mn–S–Mn 130 to 149°).", "The crystal lies 140 meV per atom above another structure of this formula, a measured one (COD 9008854) in space group F-43m. That structure has a formation energy of −1.120 eV per atom and 21.2 Å³ per atom, and is listed with 2 atoms in its primitive cell. On its own mesh of k-points, that structure's gap is 2.1 eV in r²SCAN (a full calculation may find another magnetic order, and a gap that differs by about 1 eV).", "Another structure of this formula, a measured one (COD 9008675) in space group Fm-3m, lies 96 meV per atom below the crystal.", "In rougher runs, whose k-points may differ, another magnetic order lies only 0.7 meV per Mn above the one that is given, and has a gap in r²SCAN that is about 0.3 eV narrower.", "Without a U, the gap in r²SCAN of a compound with moments on an open d shell can be several times too narrow."]}, "run_times": {"relaxation_and_ground_state": ["The learned potential PET-OMat, first guess at the structure, which DFT may not use (6 atoms): 12 s on 4 vCPUs (Intel Xeon).", "r²SCAN single point (6 atoms, 96 k-points, spin-polarised): 1.9 min on 4 vCPUs (Intel Xeon).", "r²SCAN relaxation, 5 runs (spin-polarised): from 7 s (12 atoms, 36 k-points, 6 steps) to 22 s (6 atoms, 420 k-points, 8 steps) on 16 vCPUs (Intel Xeon), summing to 62 s.", "r²SCAN relaxation, 5 runs (6 atoms, spin-polarised): from 19 s (144 k-points, 2 steps) to 44 s (120 k-points, 5 steps) on 4 vCPUs (Intel Xeon), summing to 2.6 min.", "r²SCAN single point, 33 runs (spin-polarised): from 6 s (6 atoms, 120 k-points, light settings) to 51 s (6 atoms, 360 k-points) on 4 vCPUs, summing to 12 min.", "r²SCAN single point, 10 runs (12 atoms, spin-polarised): from 5 s (180 k-points, light settings) to 23 s (180 k-points) on 16 vCPUs, summing to 1.7 min.", "r²SCAN single point with band energies, 2 runs (12 atoms, 150 k-points, spin-polarised): 9 s (bands at 13 k-points) and 24 s (bands at 78 k-points) on 16 vCPUs (Intel Xeon).", "Together these used 2.0 vCPU-hours."]}}